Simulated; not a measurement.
{"formula": "Sr2AuGe2", "space_group": "C2/m", "property": "electric field gradients and quadrupole couplings", "method": {"name": "r²SCAN", "program": "dft", "known_error": "These runs use's own PAW data, which differ from the ground state's."}, "notes": ["The gradients are for atoms at rest. Vzz is the tensor's principal value of largest size. A coupling is the size of eQVzz/h, for the isotope's tabulated quadrupole moment Q (Stone, IAEA, INDC(NDS)-0833, 2021). A site's number counts its element's sites in the structure's order.", "Spin–orbit coupling is left out, which can move the gradients at and beside Au. In our tests it moved some heavy elements' by next to nothing, and Bi's in Bi₂Se₃ by over half."], "caution": "Some of these results are doubtful; see the notes after them.", "values": {"sites": {"Sr1": {"Vzz_1e21_V_per_m2": -2.42, "asymmetry": 0.14, "isotope": "87Sr", "quadrupole_coupling_size_MHz": 17.8, "highest_NQR_line_MHz": 2.97}, "Sr2": {"Vzz_1e21_V_per_m2": -1.92, "asymmetry": 0.26, "isotope": "87Sr", "quadrupole_coupling_size_MHz": 14.1, "highest_NQR_line_MHz": 2.34}, "Au": {"Vzz_1e21_V_per_m2": 44.8, "asymmetry": 0.16, "Vzz_axis": "at 89° to its shortest bond (to Ge)", "isotope": "197Au", "quadrupole_coupling_size_MHz": 592, "highest_NQR_line_MHz": 297}, "Ge1": {"Vzz_1e21_V_per_m2": 0.45, "asymmetry": 0.2, "isotope": "73Ge", "quadrupole_coupling_size_MHz": 2.12, "highest_NQR_line_MHz": 0.352}, "Ge2": {"Vzz_1e21_V_per_m2": 7.13, "asymmetry": 0.01, "isotope": "73Ge", "quadrupole_coupling_size_MHz": 33.8, "highest_NQR_line_MHz": 5.63}}}, "structure": {"cell": {"a": 11.556, "b": 4.549, "c": 11.385, "beta": 117.27}, "sites": [["Sr", "4i", 0.0969, 0, 0.3983], ["Sr", "4i", 0.2882, 0, 0.8476], ["Au", "4i", 0.4373, 0, 0.1838], ["Ge", "4i", 0.043, 0, 0.9202], ["Ge", "4i", 0.3892, 0, 0.3931]], "relaxed_in": "r²SCAN", "starting_structure": "a calculated one from the Alexandria database"}, "ground_state": {"method": "r²SCAN", "program": "dft", "energy_above_hull_meV_per_atom": 4, "magnetic_order": "none"}, "notes_on_the_results": {"notes": ["By Löwdin's projections in the DFT code, Au's d orbitals hold 9.61 electrons, and dxy + dx²−y² − (dxz + dyz)/2 − dz² is −0.05, with z along the axis of Vzz. These counts move charge from anions to cations, so they compare only between sites with like neighbours, and to about 0.03 electron. A positive imbalance makes Vzz more positive, but uneven p orbitals, which aren't counted, often outweigh it.", "The gradient at Au is less sure than the known error says. Those of linear gold(I) were 11 to 38% too small, and those of square-planar gold(III) up to 1.9 mm/s off, most of all where the measured one is near zero.", "At Sr1, Sr2, Ge1 and Ge2, a coarser mesh of k-points may change the gradient by up to a quarter, or by 0.04 × 10²¹ V/m² where it is small."]}, "run_times": {"this_property": ["r²SCAN single point with electric field gradients (10 atoms, 1,512 k-points): 44 s on 16 vCPUs (Intel Xeon).", "r²SCAN single point with electric field gradients on a coarser k-mesh as a check (10 atoms, 800 k-points): 2.9 min on 4 vCPUs (Intel Xeon).", "r²SCAN single point (10 atoms, 450 k-points): 20 s on 16 vCPUs (AMD EPYC).", "Together these used 29 vCPU-minutes."]}}